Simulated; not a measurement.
{"formula": "Ca2Pt4Ga3", "space_group": "Cmce", "property": "plasma frequency and Fermi velocity", "method": {"name": "r²SCAN", "program": "The DFT code and BoltzTraP2 26.3.1", "known_error": "In our tests on 28 metals, its plasma frequencies missed the measured ones by 13% in the median and were mostly too high, most of all in the magnets Fe and FeSn, at 1.7 and 2.6 times the measured."}, "notes": ["BoltzTraP2 interpolated the bands from 1994 irreducible k-points. The sums over the Fermi surface are at 300 K, without spin–orbit coupling. The plasma frequency is Drude's, unscreened. All electrons are taken to have one mean free path λ, which isn't calculated. Correlations that make electrons heavier are left out."], "structure": {"cell": {"a": 5.669, "b": 15.222, "c": 7.442}, "sites": [["Ca", "8f", 0, 0.1042, 0.4088], ["Pt", "8e", 0.25, 0.4346, 0.25], ["Pt", "8f", 0, 0.1809, 0.0226], ["Ga", "4a", 0, 0, 0], ["Ga", "8e", 0.25, 0.2666, 0.25]], "relaxed_in": "r²SCAN", "starting_structure": "a calculated one from the Alexandria database"}, "values": {"plasma_frequency_eV": 3.66, "rms_fermi_velocity_1e5_m_per_s": 5.32, "resistivity_times_mean_free_path_1e-16_ohm_m2": 20.8, "lowest_plasma_frequency_eV": 3.6, "highest_plasma_frequency_eV": 3.75, "resistivity_times_mean_free_path_along_best_axis_1e-16_ohm_m2": 19.0, "resistivity_times_mean_free_path_along_worst_axis_1e-16_ohm_m2": 22.7}, "ground_state": {"method": "r²SCAN", "program": "dft", "energy_above_hull_meV_per_atom": 6, "magnetic_order": "none"}, "notes_on_the_results": {"notes": ["The plasma frequency is 3.75 eV along c, 3.62 along b and 3.60 along a, with a root mean square of 3.66. On their own k-mesh, these sums have 0.32 states per eV and atom at the Fermi level.", "The resistivity times λ is 19.0 × 10⁻¹⁶ Ω m² along c, 21.2 along b and 22.7 along a, with a harmonic mean of 20.8."]}, "run_times": {"this_property": ["r²SCAN single point with band energies, 11 runs (18 atoms, 160 k-points): from 19 s (bands at 50 k-points) to 2.3 min (bands at 664 k-points) on 16 vCPUs, summing to 10 min.", "BoltzTraP2, band interpolation and Boltzmann transport, 5 runs (18 atoms, 6 bands): from 3 s (50 irreducible k-points) to 31 s (1,994 irreducible k-points) on 4 vCPUs (AMD EPYC), summing to 51 s.", "Together these used 2.8 vCPU-hours."]}}